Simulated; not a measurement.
{"formula": "Na3LaTb2S6", "space_group": "C2/m", "property": "relaxed structure and formation energy", "method": {"name": "r²SCAN", "program": "our DFT code", "known_error": "On compounds of trivalent lanthanides with 4f in the core in our tests, it missed measured volumes by 1.5% and five formation enthalpies by 0.1 eV per atom on average. Its competing phases and elements may have used any of our builds. Put on one zero, their energies agreed within 0.13 meV per atom in nine of ten, but about one magnetic run in fifty ended in another state."}, "notes": ["A learned potential took the relaxation's first steps, and DFT finished it. No distortion of lower symmetry was looked for, except any that an order of spins or orbitals brings, so the crystal may be unstable against one.", "The hull is built from a list of measured and predicted phases of these elements, in the same method. Most of those were relaxed by a learned potential and then loosely by DFT, which in a few left the potential's cell as it was.", "A label such as Na1 counts that element's sites, in the structure's order.", "The formation energy is relative to bcc Na, double hcp La, hcp Tb (taken without spin, though weak 5d moments would lower that metal by about 20 meV per atom in r²SCAN with 4f frozen) and orthorhombic S₈.", "Our list of phases has no other structure of this formula, so none was compared.", "Tb is calculated as trivalent, with its 4f electrons held in the core, so their moment and levels are left out. Its PAW file is pslibrary's, regenerated with an added f projector that was set by agreement with VASP.", "Holding 4f in the core leaves false steps in formation energy from one lanthanide to the next. The energy above the hull mostly cancels these steps. A frozen 4f shell overstates the lanthanides' contraction. In our r²SCAN tests against measured cells, insulators' volumes were typically 2% too large with Pr or Nd and 1 to 2% too small with Dy to Tm, against 0.5% too large with Y, La or Lu.", "The gap in r²SCAN is usually too narrow, but the 4f levels that are left out, above all Pr's and Tb's, can really lie inside a wide gap, and make the real one narrower still."], "values": {"formation_energy_eV_per_atom": -2.133, "energy_above_hull_meV_per_atom": 6, "band_gap_eV": 2.78, "gap_is_direct": false, "least_direct_gap_eV": 3.0, "density_g_per_cm3": 4.18, "volume_Å3_per_atom": 23.75, "magnetic_order_without_4f_moments": "none", "dimensions_of_bonding": 3, "is_polar": false, "nearest_neighbours_Å": {"Tb–S": 2.77, "La–S": 2.87, "Na–S": 2.88}, "neighbours": {"Na1": "6 S (2 at 2.88 and 4 at 2.98 Å) [NaS₆ octahedron, angles 86 to 94°]", "Na2": "6 S (2 at 2.88 and 4 at 2.98 Å) [NaS₆ octahedron, angles 86 to 94°]", "La": "6 S (4 at 2.87 and 2 at 2.88 Å) [LaS₆ octahedron, angles 86 to 94°]", "Tb": "6 S (4 at 2.77 and 2 at 2.78 Å) [TbS₆ octahedron, angles 85 to 92°]", "S1": "2 Tb at 2.78 Å, 3 Na (1 at 2.88 and 2 at 2.98 Å) and 1 La at 2.88 Å", "S2": "2 Tb at 2.77 Å, 1 La at 2.87 Å and 3 Na (1 at 2.88 and 2 at 2.98 Å)"}, "lowest_mixture_of_other_formulas": [{"formula": "NaTbS2", "space_group": "R-3m", "share_of_atoms": 0.667, "formation_energy_eV_per_atom": -2.143, "structure_is_from": "the Materials Project"}, {"formula": "NaLaS2", "space_group": "R-3m", "share_of_atoms": 0.333, "formation_energy_eV_per_atom": -2.131, "structure_is_from": "the Materials Project"}], "energy_above_that_mixture_meV_per_atom": 6}, "structure": {"cell": {"a": 7.049, "b": 12.21, "c": 7.028, "beta": 109.57}, "sites": [["Na", "2a", 0, 0, 0], ["Na", "4g", 0, 0.3333, 0], ["La", "2d", 0, 0.5, 0.5], ["Tb", "4h", 0, 0.1667, 0.5], ["S", "4i", 0.2326, 0, 0.7326], ["S", "8j", 0.2496, 0.3275, 0.7308]], "relaxed_in": "r²SCAN", "before_relaxation": {"source": "a calculated one from the Alexandria database", "space_group": "C2/m", "cell": {"a": 7.067, "b": 12.243, "c": 7.08, "beta": 109.46}, "sites": [["Na", "2a", 0, 0, 0], ["Na", "4g", 0, 0.3331, 0], ["La", "2d", 0, 0.5, 0.5], ["Tb", "4h", 0, 0.1668, 0.5], ["S", "4i", 0.2326, 0, 0.7305], ["S", "8j", 0.2485, 0.3279, 0.7289]]}}, "notes_on_the_results": {"notes": ["Through its 6 S, each Na shares edges with 6 Na, 2 La and 4 Tb, and corners with 2 La and 4 Tb. Through its 6 S, La shares edges with 6 Na and 6 Tb, and corners with 6 Na. Through its 6 S, Tb shares edges with 6 Na, 3 La and 3 Tb, and corners with 6 Na.", "No moments survive from a start with parallel spins.", "The band gap is indirect, from a point near k = (0, 0.5, 0) to the zone-boundary point k = (0, 1, 0). At their nearest, the two edges' k-points lie 0.26 Å⁻¹ apart. The least direct gap lies at a point near k = (0, 0.85, 0). Here k is in the reciprocal axes of the conventional cell."]}, "run_times": {"relaxation_and_ground_state": ["The learned potential PET-OMat, first guess at the structure, which DFT may not use (12 atoms): 7 s on 4 vCPUs (Intel Xeon).", "Our DFT code, r²SCAN single point, 2 runs (12 atoms): 8 s (36 k-points, spin-polarised) and 8 s (135 k-points) on 4 vCPUs (AMD EPYC).", "Our DFT code, r²SCAN relaxation (12 atoms, 36 k-points, 5 steps): 8 s on 4 vCPUs (AMD EPYC).", "Our DFT code, r²SCAN single point with band energies (12 atoms, 36 k-points, bands at 65 k-points): 7 s on 16 vCPUs (Intel Xeon).", "Our DFT code, r²SCAN single point with band energies, 2 runs (12 atoms, 36 k-points): 6 s (bands at 26 k-points) and 6 s (bands at 8 k-points) on 4 vCPUs (AMD EPYC).", "Together these used 4.7 vCPU-minutes."]}}